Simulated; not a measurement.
{"formula": "Ru2WGa", "space_group": "Fm-3m", "property": "magnetic ground state among collinear orders", "method": {"name": "r²SCAN", "program": "dft", "known_error": "On metals with no moment on V to Ni or in an f shell in our tests, it told rightly whether a magnet has a net moment or is an antiferromagnet in 4 of 7, gave moments to 7 of 18 that have no magnetic order, and made weak magnets' moments several times too large. Its competing phases and elements may have used any of our builds. Put on one zero, their energies agreed within 0.13 meV per atom in nine of ten, but about one magnetic run in fifty ended in another state."}, "notes": ["The moments are spins alone, and a site's is that within a sphere whose radius is about 0.4 of its atom's shortest bond.", "The values with spin–orbit coupling rest on a further run, with no atom moved and the spins started along c. All the others leave it out.", "The polarisation is averaged over about 0.1 eV."], "caution": "Some of these results are doubtful; see the notes after them.", "structure": {"cell": {"a": 6.104}, "sites": [["Ru", "8c", 0.25, 0.25, 0.25], ["W", "4a", 0, 0, 0], ["Ga", "4b", 0.5, 0.5, 0.5]], "relaxed_in": "r²SCAN", "starting_structure": "a calculated one from the Alexandria database"}, "values": {"magnetic_order": "ferromagnetic", "kind_of_order_is_decided_in_this_method": false, "net_moment_μB_per_formula_unit": 0.61, "magnetisation_T": 0.13, "site_moments_μB": {"Ru": 0.25, "W": 0.11}, "spin_polarisation_at_fermi_level_percent": 75, "with_spin_orbit": {"sizes_of_spin_moments_μB": {"Ru": 0.24}, "net_spin_moment_μB_per_formula_unit": 0.57}, "without_it_on_the_same_k_points": {"sizes_of_spin_moments_μB": {"Ru": 0.25}, "net_spin_moment_μB_per_formula_unit": 0.61}, "list_of_orders": [{"order": "parallel spins", "energy_meV_per_magnetic_atom": 0}, {"order": "spins opposed in 1/3 of the Ru–Ru pairs at 3.05 Å", "energy_meV_per_magnetic_atom": 7.6}, {"order": "no moments", "energy_meV_per_magnetic_atom": 9.8}]}, "ground_state": {"method": "r²SCAN", "program": "dft", "energy_above_hull_meV_per_atom": 83}, "notes_on_the_results": {"notes": ["By their coarse meshes of k-points, the list's energies can be several meV off.", "The magnetic order is undecided, since the lowest states are too close to rank with confidence. One of them has opposed spins and no net moment, and the values are for another. DFT often gives a metal weak moments that the real one lacks, so this one's may not be real.", "This is the lowest state found from seven collinear starts. The list's distances and energies, per Ru, are from rougher runs with fewer k-points, on the structure relaxed from parallel spins. With the two compared states relaxed and with the full k-points, the best other state lies 2.6 meV per Ru higher."]}}